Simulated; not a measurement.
{"formula": "In2Ga3Bi", "space_group": "C2/m", "property": "relaxed structure and formation energy", "method": {"name": "r²SCAN", "program": "dft", "known_error": "On alloys and other crystals with few anions or none in our tests, it missed measured formation enthalpies by 0.05 eV per atom and volumes by 1.5% on average. Its competing phases and elements may have used any of our builds. Put on one zero, their energies agreed within 0.13 meV per atom in nine of ten, but about one magnetic run in fifty ended in another state."}, "notes": ["DFT took every step of the relaxation. No distortion of lower symmetry was looked for, except any that an order of spins or orbitals brings, so the crystal may be unstable against one.", "The hull is built from a list of measured and predicted phases of these elements, in the same method. Most of those were relaxed by a learned potential and then loosely by DFT, which in a few left the potential's cell as it was.", "Without spin–orbit coupling, which lowers free atoms of Tl, Pb, Bi and Po, the cohesive energy is too high.", "The states at the Fermi level are averaged over about 0.1 eV.", "A label such as In1 counts that element's sites, in the structure's order.", "The formation energy is relative to tetragonal In, α-Ga and rhombohedral Bi.", "Our list of phases has no other structure of this formula, so none was compared."], "caution": "Some of these results are doubtful; see the notes after them.", "values": {"formation_energy_eV_per_atom": 0.084, "energy_above_hull_meV_per_atom": 116, "cohesive_energy_eV_per_atom": 2.52, "band_gap_eV": 0.0, "states_at_fermi_level_per_eV_per_atom": 0.38, "unenhanced_sommerfeld_coefficient_mJ_per_K2_per_mol_of_atoms": 0.89, "density_g_per_cm3": 7.0, "volume_Å3_per_atom": 25.61, "magnetic_order": "none", "formation_energy_with_spin_orbit_eV_per_atom": 0.087, "band_gap_with_spin_orbit_eV": 0.0, "states_at_fermi_level_with_spin_orbit_per_eV_per_atom": 0.37, "dimensions_of_bonding": 3, "is_polar": false, "nearest_neighbours_Å": {"Ga–Ga": 2.5, "In–Ga": 2.79, "Ga–Bi": 3.05}, "neighbours": {"In1": "1 Ga at 2.82 Å, 3 In (1 at 3.10 and 2 at 3.36 Å) and 2 Bi at 3.38 Å", "In2": "2 Ga at 2.79 and 3.14 Å, 3 Bi (2 at 3.13 and 1 at 3.20 Å) and 2 In at 3.36 Å", "Ga1": "5 Ga (1 at 2.53, 2 at 2.54 and 2 at 2.79 Å) and 1 In at 2.82 Å", "Ga2": "4 Ga (1 at 2.53, 1 at 2.68 and 2 at 2.79 Å), 2 Bi at 3.05 Å and 1 In at 3.14 Å", "Ga3": "4 Ga (1 at 2.50, 2 at 2.54 and 1 at 2.68 Å) and 1 In at 2.79 Å", "Bi": "2 Ga at 3.05 Å and 5 In (2 at 3.13, 1 at 3.20 and 2 at 3.38 Å)"}, "lowest_mixture_of_other_formulas": [{"formula": "Ga", "share_of_atoms": 0.5}, {"formula": "InBi", "space_group": "F-43m", "share_of_atoms": 0.333, "formation_energy_eV_per_atom": -0.087, "structure_is_from": "the Materials Project"}, {"formula": "In", "space_group": "Cmce", "share_of_atoms": 0.167, "formation_energy_eV_per_atom": -0.019, "lies_below_the_elements_reference": true, "structure_is_by_analogy": true}], "energy_above_that_mixture_meV_per_atom": 116}, "structure": {"cell": {"a": 15.95, "b": 4.351, "c": 10.696, "beta": 124.11}, "sites": [["In", "4i", 0.0227, 0, 0.3769], ["In", "4i", 0.3376, 0, 0.6725], ["Ga", "4i", 0.1245, 0, -0.0625], ["Ga", "4i", 0.2606, 0, 0.8854], ["Ga", "4i", 0.4627, 0, 0.0763], ["Bi", "4i", 0.3129, 0, 0.3545]], "relaxed_in": "r²SCAN", "before_relaxation": {"source": "a calculated one from the Alexandria database", "space_group": "C2/m", "cell": {"a": 14.495, "b": 4.772, "c": 9.846, "beta": 121.39}, "sites": [["In", "4i", 0.0337, 0, 0.3443], ["In", "4i", 0.2985, 0, 0.6461], ["Ga", "4i", 0.1158, 0, 0.0887], ["Ga", "4i", 0.2223, 0, 0.9015], ["Ga", "4i", 0.4535, 0, 0.101], ["Bi", "4i", 0.3651, 0, 0.3494]]}}, "notes_on_the_results": {"notes": ["The values with spin–orbit coupling rest on a further run, with no atom moved. All the others leave it out. The coupling's change in the states at the Fermi level is only rough, above all near a band's edge, since its tetrahedra aren't corrected for the bands' curvature.", "In a separate calculation of its elastic constants at 0 K, a strain lowered the structure's energy, so it came out mechanically unstable. These values are for it undistorted.", "The crystal's relaxation moved far from the starting structure.", "Started from a learned potential's guess instead, DFT relaxes the crystal into another form, which isn't clearly lower.", "The InBi in the mixture lies 63 meV per atom below a measured form, which is in space group P4/nmm (COD 9008957).", "No moments survive from a start with parallel spins."]}, "run_times": {"relaxation_and_ground_state": ["The learned potential PET-MAD, first guess at the structure, which DFT may not use (12 atoms): 14 s on 4 vCPUs (Intel Xeon).", "r²SCAN single point, 4 runs (12 atoms): from 10 s (120 k-points, light settings) to 18 s (40 k-points, spin-polarised) on 4 vCPUs (AMD EPYC), summing to 57 s.", "r²SCAN single point, 4 runs (12 atoms): from 5 s (120 k-points, spin-polarised, light settings) to 14 s (300 k-points) on 16 vCPUs (AMD EPYC), summing to 40 s.", "r²SCAN relaxation, 6 runs (12 atoms): from 6 s (60 k-points, 6 steps) to 47 s (135 k-points, 11 steps) on 16 vCPUs, summing to 2.8 min.", "r²SCAN single point with band energies (12 atoms, 160 k-points, bands at 225 k-points): 15 s on 16 vCPUs (AMD EPYC).", "r²SCAN single point with density of states (12 atoms, 81 k-points, 648-point k-mesh for the density of states): 10 s on 16 vCPUs (AMD EPYC).", "r²SCAN+SOC single point with density of states (12 atoms, 81 k-points, 648-point k-mesh for the density of states): 47 s on 16 vCPUs (AMD EPYC).", "Together these used 80 vCPU-minutes."]}}